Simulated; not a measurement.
{"formula": "NaVO2F2", "space_group": "P2_1", "property": "lattice thermal conductivity", "of": {"temperature_K": 300}, "method": {"name": "the phonons' Boltzmann equation with three-phonon, four-phonon and isotope scattering, and wave-like tunnelling between branches, on forces from r²SCAN", "program": "The DFT code, phono3py 4.13 and FourPhonon 1.3, with our own scripts for the force constants", "known_error": "In our test of r²SCAN near 300 K on 7 crystals with such strongly damped phonons, it was typically a factor of 1.4 from the measured value, and mostly too low."}, "notes": ["The conductivity is a mean over directions, for the perfect lattice as it is at 0 K, whether or not that survives to this temperature.", "The force constants were fitted to the forces in 142 randomly displaced supercells, with Born charges found by perturbation theory with r²SCAN.", "The strongest bonds set the cubic forces' share, which says little of a loosely held atom.", "The carriers' medians are weighted by the heat that each mode carries, and that of the free path needn't be the product of the other two. These medians follow whichever modes still carry the heat, so more scattering can raise them.", "The carriers' speed along a direction is only its part that way, and the figures that name no direction are of the mean.", "Branches are counted from the lowest at each wavevector.", "The phonons' mesh has 735 wavevectors, and a listed mode's share of the heat is that of all its equivalent wavevectors together. The modes nearest Γ also stand for the longer waves that the mesh misses, so their shares, and those of the lowest frequencies, depend on the mesh. The four-phonon rates are sampled at random, so the lifetime and share of a mode that is scattered mostly that way can be far off.", "Tunnelling between branches is in the conductivity, and is left out of the shares of the heat and of the medians.", "An element's sites are numbered in the order in which the structure lists them.", "Wavevectors q are in the reciprocal axes of the conventional cell.", "The remaining notes are on the crystal's structure and ground state.", "In a chromate or an alkali metal's vanadate, the gap in r²SCAN can be too wide, as four were by 15 to 23% in our tests."], "caution": "Some of these results are doubtful; see the notes after them.", "structure": {"cell": {"a": 6.38, "b": 3.532, "c": 7.151, "beta": 109.55}, "sites": [["Na", "2a", 0.1294, 0, 0.2143], ["V", "2a", 0.3638, 0.0394, 0.7854], ["O", "2a", 0.2162, 0.0427, 0.5582], ["O", "2a", 0.4065, 0.5116, 0.8598], ["F", "2a", 0.1237, 0.9988, 0.8873], ["F", "2a", 0.3587, 0.4985, 0.2423]], "relaxed_in": "r²SCAN", "starting_structure": "a measured one from the Crystallography Open Database"}, "values": {"conductivity_W_per_m_K": 2.5, "conductivity_by_axis_W_per_m_K": {"a": 2.0, "b": 4.0, "c": 1.6}, "principal_conductivities_W_per_m_K": [1.5, 2.0, 4.0], "isotopically_pure_conductivity_W_per_m_K": 2.5, "conductivity_in_100_nm_grains_W_per_m_K": 2.3, "conductivity_by_axis_within_one_100_nm_grain_W_per_m_K": {"a": 1.8, "b": 3.8, "c": 1.4}, "frequency_below_which_heat_is_carried_in_100_nm_grains_cm-1": {"50%": 107, "90%": 703}, "percent_of_heat_by_the_lowest_three_branches_in_100_nm_grains": 44, "lattice_thermal_diffusivity_mm2_per_s": 0.98, "isochoric_heat_capacity_MJ_per_m3_K": 2.57, "heat_carriers": {"median_free_path_nm": 3.1, "median_speed_km_per_s": 2.7, "median_lifetime_ps": 1.2, "percent_of_heat_capacity_that_carries_half_the_heat": 3.5}, "heat_carriers_along_the_best_direction": {"median_speed_km_per_s": 2.5, "median_lifetime_ps": 0.62, "percent_of_heat_capacity_that_carries_half_the_heat": 2.5}, "heat_carriers_along_the_worst_direction": {"median_speed_km_per_s": 1.8, "median_lifetime_ps": 2.7, "percent_of_heat_capacity_that_carries_half_the_heat": 0.5}, "frequency_below_which_heat_is_carried_cm-1": {"50%": 91, "90%": 685}, "percent_of_heat_by_frequency_cm-1": {"0 to 100": 53, "100 to 200": 18, "200 to 300": 5, "300 to 400": 7, "400 to 500": 1, "500 to 600": 2, "600 to 700": 5, "700 to 800": 8, "over 800": 2}, "percent_of_heat_by_branch": {"1": 19, "2": 17, "3": 13, "4": 5, "5": 2, "6": 2, "7 to 36": 42}, "modes_that_carry_the_most_heat": [{"branch": 3, "at": "q = (1/7, 0, 0)", "equivalent_wavevectors": 2, "frequency_cm-1": 41, "speed_km_per_s": 5.0, "lifetime_ps": 9.7, "percent_of_heat": 1.8}, {"branch": 1, "at": "q = (1/7, 0, 0)", "equivalent_wavevectors": 2, "frequency_cm-1": 18, "speed_km_per_s": 2.9, "lifetime_ps": 28, "percent_of_heat": 1.8}, {"branch": 3, "at": "q = (1/7, 0, −1/7)", "equivalent_wavevectors": 2, "frequency_cm-1": 39, "speed_km_per_s": 4.6, "lifetime_ps": 10, "percent_of_heat": 1.6}, {"branch": 1, "at": "q = (0, 0, 1/7)", "equivalent_wavevectors": 2, "frequency_cm-1": 9, "speed_km_per_s": 2.2, "lifetime_ps": 46, "percent_of_heat": 1.4}, {"branch": 2, "at": "q = (1/7, 1/15, 0)", "equivalent_wavevectors": 4, "frequency_cm-1": 31, "speed_km_per_s": 3.0, "lifetime_ps": 12, "percent_of_heat": 1.3}, {"branch": 3, "at": "q = (0, 1/15, 1/7)", "equivalent_wavevectors": 4, "frequency_cm-1": 46, "speed_km_per_s": 4.8, "lifetime_ps": 4.9, "percent_of_heat": 1.3}, {"branch": 3, "at": "q = (0, 1/15, 0)", "equivalent_wavevectors": 2, "frequency_cm-1": 43, "speed_km_per_s": 6.0, "lifetime_ps": 5.0, "percent_of_heat": 1.1}, {"branch": 1, "at": "q = (0, 1/15, 1/7)", "equivalent_wavevectors": 4, "frequency_cm-1": 26, "speed_km_per_s": 3.7, "lifetime_ps": 6.5, "percent_of_heat": 1.0}], "heat_capacity_weighted_anharmonic_linewidth_percent_of_frequency": 5.2, "cubic_forces_at_classical_thermal_displacements_percent_of_harmonic": 17, "four_phonon_percent_of_heat_carrying_phonons_scattering": 17, "tunnelling_percent_of_conductivity": 20}, "ground_state": {"method": "r²SCAN", "program": "dft", "energy_above_hull_meV_per_atom": 0, "magnetic_order": "none"}, "notes_on_the_results": {"notes": ["The direction of the lowest principal value lies 4° from the normal to a and b.", "The conductivity would be 22% higher without four-phonon scattering, and 2% lower in the relaxation-time approximation.", "Our own correction for the longest sound waves, which phono3py's mesh samples poorly, gives 7% of the conductivity.", "The grains' walls are taken to scatter every phonon. The conductivity in grains includes 0.50 W/(m K) of tunnelling, which was calculated again with the walls' scattering added to the modes' widths. The values by axis within one grain include tunnelling.", "Tunnelling isn't calculated again for the mean values without four-phonon scattering and with one isotope of each element, but is held at 0.50 W/(m K).", "By the fitted force constants, the lowest optical mode at Γ is 74 cm⁻¹, moving the atoms mostly along a, with 30% of its kinetic energy on V, 30% on F (23% on F2), 23% on O (19% on O1) and 17% on Na; and the lowest mode of the waves that double the cell, at q = (0, 0, 1/2), is 29 cm⁻¹, moving the atoms mostly along b, with 33% of its kinetic energy on V, 29% on F (15% on F1 and 14% on F2), 19% on O (11% on O2) and 19% on Na. Under 40 cm⁻¹ the fit can be off by tens of cm⁻¹, and can hide a weak instability. A mode can be low because its atoms are heavy, so these shares needn't show which atom is held most loosely.", "At 300 K its phonons are strongly damped. Heat then also shifts their frequencies, which is left out, and can change the value by a third or more.", "A separate calculation of its harmonic spectrum, by frozen waves, found no imaginary mode at its own wavevectors."]}, "run_times": {"this_property": ["Drawing of randomly displaced supercells: 3 s on 4 vCPUs (AMD EPYC).", "r²SCAN single point, 110 runs: from 11 s (36 atoms, 2×2×2 k-mesh) to 29 s (48 atoms, 2×2×2 k-mesh) on 4 vCPUs (AMD EPYC), summing to 33 min.", "r²SCAN single point, 36 runs: from 8 s (60 atoms, 8 k-points) to 16 s (60 atoms, 2×2×2 k-mesh) on 16 vCPUs, summing to 6.5 min.", "r²SCAN DFPT permittivity and Born charges with their ground state (12 atoms, 60 k-points, further k-points of its own for the field's response): 14 s on 16 vCPUs (AMD EPYC).", "phono3py and FourPhonon, phonon Boltzmann transport with three-phonon scattering and randomly sampled four-phonon processes, after a fit of force constants to given forces (12 atoms, 735 three-phonon q-points): 25 min on 16 vCPUs (AMD EPYC).", "Together these used 11 vCPU-hours."]}}